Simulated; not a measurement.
{"formula": "Zr2Nb2Rh", "space_group": "I4/mmm", "property": "plasma frequency and Fermi velocity", "method": {"name": "r²SCAN", "program": "The DFT code and BoltzTraP2 26.3.1", "known_error": "In our tests on 28 metals, its plasma frequencies missed the measured ones by 13% in the median and were mostly too high, most of all in the magnets Fe and FeSn, at 1.7 and 2.6 times the measured."}, "notes": ["BoltzTraP2 interpolated the bands from 1380 irreducible k-points. The sums over the Fermi surface are at 300 K, without spin–orbit coupling. The plasma frequency is Drude's, unscreened. All electrons are taken to have one mean free path λ, which isn't calculated. Correlations that make electrons heavier are left out."], "structure": {"cell": {"a": 3.336, "c": 16.777}, "sites": [["Zr", "4e", 0, 0, 0.4032], ["Nb", "4e", 0, 0, 0.2054], ["Rh", "2a", 0, 0, 0]], "relaxed_in": "r²SCAN", "starting_structure": "a calculated one from the Alexandria database"}, "values": {"plasma_frequency_eV": 4.59, "rms_fermi_velocity_1e5_m_per_s": 3.95, "resistivity_times_mean_free_path_1e-16_ohm_m2": 9.96, "lowest_plasma_frequency_eV": 3.02, "highest_plasma_frequency_eV": 5.2, "resistivity_times_mean_free_path_along_best_axis_1e-16_ohm_m2": 7.85, "resistivity_times_mean_free_path_along_worst_axis_1e-16_ohm_m2": 21.7}, "ground_state": {"method": "r²SCAN", "program": "dft", "energy_above_hull_meV_per_atom": 0, "magnetic_order": "none"}, "notes_on_the_results": {"notes": ["The plasma frequency is 5.20 eV in the ab plane and 3.02 along c, with a root mean square of 4.59. On their own k-mesh, these sums have 0.97 states per eV and atom at the Fermi level.", "The resistivity times λ is 7.85 × 10⁻¹⁶ Ω m² in the ab plane and 21.7 along c, with a harmonic mean of 9.96."]}, "run_times": {"this_property": ["r²SCAN single point with band energies, 5 runs (5 atoms, 576 k-points): from 11 s (bands at 87 k-points) to 26 s (bands at 320 k-points) on 4 vCPUs (AMD EPYC), summing to 94 s.", "r²SCAN single point with band energies, 2 runs (5 atoms, 576 k-points): 12 s (bands at 525 k-points) and 21 s (bands at 1,380 k-points) on 16 vCPUs (AMD EPYC).", "BoltzTraP2, band interpolation and Boltzmann transport, 4 runs (5 atoms, 5 bands): from 4 s (87 irreducible k-points) to 14 s (1,380 irreducible k-points) on 4 vCPUs (Intel Xeon), summing to 28 s.", "Together these used 17 vCPU-minutes."]}}